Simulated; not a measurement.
{"formula": "ScPd4Zn5", "space_group": "P4/mmm", "property": "Bader charges", "method": {"name": "r²SCAN, with Bader's analysis of the density", "program": "our DFT code", "known_error": "In our tests on over 100 crystals, our DFT code's and VASP's mean charges of an element differed by 0.01 e in the median, and by about 0.3 e at most, in perchlorates, where our DFT code's match a calculation with all the electrons."}, "notes": ["Sites are numbered by element in the order of the structure's list, and are given only where an element's atoms differ by 0.05 e or more.", "A Bader charge is not an oxidation state: in a salt it's usually smaller, and in an alloy it also counts how the atoms share the space.", "Our own script averages the atoms' charges, and gives any maximum of the density on a bond between two like atoms of a non-metal or metalloid to those atoms.", "Electrons between the atoms, as in an electride, count as an atom's unless the density has a maximum there."], "caution": "The crystal's structure or ground state is in some doubt; see the notes after the results.", "structure": {"cell": {"a": 3.12, "c": 15.161}, "sites": [["Sc", "1a", 0, 0, 0], ["Pd", "2g", 0, 0, 0.2129], ["Pd", "2g", 0, 0, 0.4045], ["Zn", "1d", 0.5, 0.5, 0.5], ["Zn", "2h", 0.5, 0.5, 0.1215], ["Zn", "2h", 0.5, 0.5, 0.3085]], "relaxed_in": "r²SCAN", "starting_structure": "a calculated one from the Alexandria database"}, "values": {"mean_charges_e": {"Sc": 1.36, "Pd": -0.52, "Zn": 0.14}, "charges_of_unlike_sites_e": {"Pd1": -0.57, "Pd2": -0.47, "Zn1": 0.48, "Zn2": -0.35, "Zn3": 0.47}, "mean_basin_volumes_Å3": {"Sc": 12.2, "Pd": 17.1, "Zn": 13.4}}, "ground_state": {"method": "r²SCAN", "program": "our DFT code", "energy_above_hull_meV_per_atom": 59, "magnetic_order": "antiferromagnetic", "kind_of_order_is_decided_in_this_method": false}, "notes_on_the_results": {"notes": ["The remaining notes are on the crystal's structure and ground state.", "The magnetic order is undecided, since the lowest states are too close to rank with confidence. Only some starts reach its moments, and DFT often gives such a metal moments that the real one lacks, so this one's may not be real."]}, "run_times": {"this_property": ["Our DFT code, r²SCAN single point with Bader charges (20 atoms, 288 k-points, spin-polarised): 71 s on 16 vCPUs (AMD EPYC)."]}}